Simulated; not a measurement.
{"formula": "TaPt9Zn2", "space_group": "P4/mmm", "property": "optical response and colour of a metal", "method": {"name": "r²SCAN", "program": "dft", "known_error": "In our tests on 21 metals, its reflectance near 633 nm missed the measured one by 4 percentage points in the median, but by 19 to 28 in copper, TiN and AuAl₂, and in an earlier test by 38 in VN."}, "notes": ["The spectrum is that of independent particles, without local fields or spin–orbit coupling. The free electrons' damping isn't calculated, but taken as 0.1 eV. The transitions between bands are smeared by 0.1 eV, and their lifetimes, which would smooth peaks and dips, are left out.", "A reflectance is a flat surface's at normal incidence, and the colour is that of its mirror reflection in daylight. They and ε are means over polarisations. The film is free-standing and has that mean ε, and the sunlight is AM1.5G. The sphere is far smaller than the wavelength, and a value for a range is a mean over photon energy.", "The lowest plasmon is taken as the first energy at which ε₁ rises through zero with an ε₂ under 2, or under 5 if that zero is sharp. The strongest peak of energy loss can lie far higher. Over 8 eV ε₁ often grazes zero, so the plasmon can be many eV wide, and another zero could have counted. Its energy hasn't been tested against measurement."], "values": {"unscreened_plasma_energy_of_free_electrons_eV": 4.09, "least_unscreened_plasma_energy_over_polarisations_eV": 3.53, "polarisation_of_plasmon_and_onset": "across c", "lowest_plasmon_eV": 21.81, "interband_onset_eV": null, "reflectance_percent": {"450 nm": 65, "550 nm": 65, "633 nm": 62, "650 nm": 61}, "permittivity_at_633_nm": {"ε1": 10, "ε2": 41}, "interband_ε2": {"0.5 eV": 32, "0.75 eV": 34, "1 eV": 43, "1.25 eV": 31, "1.5 eV": 29, "2 eV": 41, "3 eV": 18, "5 eV": 7.3}, "colour_CIELAB": {"L*": 84, "a*": -2, "b*": -1, "C*": 2}, "sunlight_absorbed_by_an_opaque_piece_percent": 38, "daylight_through_a_10_nm_film_percent": 10, "width_of_hyperbolic_range_eV": 0.0, "absorption_of_a_small_sphere_in_water_um2_per_um3": {"400 to 700 nm": 9.0, "700 to 1350 nm": 3.5}, "mean_interband_ε2_from_800_to_2500_nm": 34}, "structure": {"cell": {"a": 3.929, "c": 11.694}, "sites": [["Ta", "1a", 0, 0, 0], ["Pt", "1c", 0.5, 0.5, 0], ["Pt", "2e", 0, 0.5, 0.5], ["Pt", "2h", 0.5, 0.5, 0.3339], ["Pt", "4i", 0, 0.5, 0.1662], ["Zn", "2g", 0, 0, 0.3402]], "relaxed_in": "r²SCAN", "starting_structure": "a calculated one from the Alexandria database"}, "ground_state": {"method": "r²SCAN", "program": "dft", "energy_above_hull_meV_per_atom": 1, "magnetic_order": "none"}, "notes_on_the_results": {"notes": ["The free electrons' plasma energy is 4.09 eV (4.3 across c and 3.5 along c). The plasmon is given for light polarised across c, where the crystal conducts best. That polarisation's ε₁ first rises through zero at 0.74 eV, but with an ε₂ of 35 that is too damped to count as a plasmon. The lowest zero that is sharp, or has little loss, is the plasmon at 21.81 eV.", "Up to 8 eV, the mean ε₂ of the transitions between bands has local peaks of 43 at 1.0 eV and 42 at 2.1 eV. For light polarised across c, the ε₂ of the transitions between bands is already over 1 at 0.3 eV, the lowest energy that is looked at, so no onset is given. A clear window, in which it stays under 1 just above the plasmon, is looked for only where the plasmon lies under 5 eV.", "At 633 nm, depending on the polarisation, it reflects 63% across c and 59% along c, a contrast of 4 points.", "The absorption of a small sphere of it in water has no strong, clear peak between 0.5 and 5 eV, but rises to 72 μm² per μm³ by 5 eV. The sphere's plasmon needs ε₁ near −3.5 and a small ε₂.", "From 1.12 eV to 1.27 eV, ε₁ is negative for one polarisation and positive for another, and that is the widest of several such stretches. But to count as hyperbolic it has to be larger in size than ε₂ in both, and no such range is 0.05 eV wide. Within that stretch it comes nearest at 1.20 eV, where ε is 6.9 + 32i across c and −2.6 + 39i along c."]}, "run_times": {"this_property": ["r²SCAN single point with independent-particle optics (12 atoms, 324 k-points, 162-point k-mesh for the optics, 207 bands, k·p interpolation between the k-points): 3.0 min on 4 vCPUs (AMD EPYC)."]}}